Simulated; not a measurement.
{"fragment": "AlCp", "formula": "AlC5H5", "abbreviations": {"Cp": "cyclopentadienyl, C5H5"}, "face": "IrAl(110)", "about": "Part of a network of reactions for the thermal atomic layer deposition of IrAl on itself. The slab was cut from the crystal at rev-vdW-DF2's lattice (a = 3.006 Å), and is 6.5 Å thick, with its lowest 50% of atoms held and Al and Ir outermost. In rev-vdW-DF2 it had the lowest surface energy, by only 1 to 3%, of 8 endings of 5 low-index faces that aren't polar, each in its smallest cell, at chemical potentials midway between those of the film's equilibria with its two neighbouring solids. In rev-vdW-DF2's tests of this slab with Cl, CO and an adatom, a finer k-mesh than the energies' moved an energy of adsorption by up to 0.04 eV (2.2%), a wider cell (where the site was the same) by 0.02 eV (1.0%), and more held layers by 0.08 eV (4.1%), where the percentages are of those energies' mean size.", "method": "Plane-wave PAW DFT. rev-vdW-DF2 made the structures and vibrations, from starts that learned potentials proposed, and r²SCAN+rVV10, optB88-vdW and RPBE are single points on those structures. optB88-vdW is close kin to rev-vdW-DF2, so their agreement shows little, and RPBE has no dispersion, so it binds large fragments too weakly. A star marks what is adsorbed. Each fragment is alone in its cell on a clean face, where a film that grows is crowded and rough. Energies are electronic, with no zero-point energy unless they say so. The slab is Al32Ir32, with its lowest 32 atoms held, in a cell of 1.02 nm² by 22.5 Å, with a dipole correction. Its k-mesh is 2×2 shifted for structures and 3×3 for energies, which are extrapolated from a Gaussian smearing of 0.2 eV. Each energy had a search for lower electronic states. rev-vdW-DF2's also tested for a magnet, and the other methods have spin only where it found one. Free molecules and solids were relaxed in rev-vdW-DF2 too, in cells and meshes of their own, and each method has one cutoff for them and the slab. Atoms count as bonded within 1.22 times the sum of their covalent radii plus 0.1 Å, and hollows of different stacking aren't told apart. Wavenumbers are with the slab held still, so by the reduced mass the stretch of a bond to one of its atoms is too low, by up to about half where that atom is much the lighter.", "search": "The learned potential PET-MAD relaxed 112 starts, which were made by docking it at random sites. It then tried 96 changes to the lowest. Another learned potential relaxed 144 more starts. DFT relaxed 3 of the proposed structures.", "known_errors": ["Against 9 binding energies of H, O and small molecules on Ru, Rh and Ir, derived from measurements, the mean absolute error was 0.33 eV (29% of the mean size) in rev-vdW-DF2, 0.49 (43%) in r²SCAN+rVV10, 0.33 (29%) in optB88-vdW and 0.29 (25%) in RPBE. In rev-vdW-DF2, all of them were too strong. RPBE's error is mostly that of NH₃ and two alkanes, which it binds too weakly or not at all. In rev-vdW-DF2, 7 differences between them of over 0.2 eV (0.61 on average) were 25% off, and 100% had the right sign. So rev-vdW-DF2 missed our pass mark (0.2 eV and 25%, with differences under 50% off and 85% right in sign). Trends between faces are barely tested. No measured case had a halogen, a precursor or a large ligand, or was on Mo or a compound.", "In all 26 whole reactions that were checked against tabulated enthalpies (of metal halides, carbonyls and RuO₄), all four methods put the way from the gaseous precursor to the film too far uphill, by a mean 1.6 to 1.9 eV a molecule (47% to 57% of the mean size). Their spread doesn't show this error, and how it's shared among the steps is unknown.", "A random 75 early fragments were searched again, about three times as hard and from another seed. In rev-vdW-DF2 that found a state over 0.1 eV lower (3% of a mean formation energy) in 6 of them, by at most 0.8 eV. The larger ones among them had had about 50 to 65 starts on PET-MAD, where later ones have 112."], "adsorption_energy_eV": {"reaction": "AlCp(g) → Al(Cp)*", "rev-vdW-DF2": -3.34, "r²SCAN+rVV10": -3.92, "optB88-vdW": -3.28, "RPBE": -2.67, "range": "1.25 eV, 38% of their mean size (0.64 eV without RPBE)", "signs": "agree"}, "formation_energy_eV": {"reaction": "Al(solid) + 5 CH4(g) → Al(Cp)* + 7.5 H2(g)", "rev-vdW-DF2": 3.38, "r²SCAN+rVV10": 3.82, "optB88-vdW": 3.31, "RPBE": 4.56, "range": "1.25 eV, 33% of their mean size (0.51 eV without RPBE)", "signs": "agree"}, "desorption": {"about": "Whole, by detailed balance with an ideal gas, assuming that every collision sticks with no barrier, on 15 sites a nm². It may react sooner. The adsorbate's atoms vibrate harmonically on a rigid slab, with imaginary modes and those under 50 cm⁻¹ raised to that, which understates the entropy of what is loosely bound.", "°C": [200, 300, 400], "rev-vdW-DF2_zero_point_change_on_adsorbing_eV": 0.05, "free_energy_of_adsorption_at_10_Pa_eV": {"rev-vdW-DF2": [-2.08, -1.84, -1.59], "r²SCAN+rVV10": [-2.66, -2.41, -2.17], "optB88-vdW": [-2.02, -1.77, -1.53], "RPBE": [-1.41, -1.16, -0.92]}, "log10_rate_constant_per_s": {"rev-vdW-DF2": [-18.3, -12.3, -8.1], "r²SCAN+rVV10": [-24.4, -17.3, -12.4], "optB88-vdW": [-17.6, -11.7, -7.6], "RPBE": [-11.0, -6.3, -3.0], "range": [13.4, 11.0, 9.4], "range_without_RPBE": [6.8, 5.6, 4.8]}}, "in_rev-vdW-DF2": {"bonded": "Al to 2 Al and 2 Ir", "bonds_to_the_slab_Å": {"Al1–Ir(s)": [2.49, 2.49], "Al1–Al(s)": [2.92, 2.92]}, "own_bonds_Å": {"Al1–C2": 2.25, "Al1–C4": 2.24, "C2–C4": 1.43, "Al1–C6": 2.25, "C4–C6": 1.43, "Al1–C8": 2.25, "C6–C8": 1.42, "Al1–C10": 2.25, "C2–C10": 1.42, "C8–C10": 1.43}, "bader_charge_e": 1.2, "bader_charges_e": {"Al1": 1.94, "C2": -0.21, "C4": -0.23, "C6": -0.2, "C8": -0.23, "C10": -0.21}, "work_function_eV": {"clean": 5.22, "with_it": 4.39}, "d_band_centre_of_the_bonded_atoms_when_clean_eV": -1.69, "largest_move_of_a_slab_atom_Å": 0.12, "wavenumbers_cm-1": "26 31 49 131 142 155 256 258 466 597 597 792 796 821 840 841 885 886 1001 1003 1051 1053 1114 1245 1337 1337 1416 1416 3132 3134 3145 3151 3158", "poses_and_their_eV_above_it_on_the_structures_mesh": [["Al to 2 Al and 2 Ir", 0.0], ["Al to 1 Al and 2 Ir; C to 1 Ir (×4)", 0.32]], "structure_Å": "Al1 0.00 0.00 1.83; C2 -1.11 -0.42 3.74; H3 -2.13 -0.80 3.71; C4 -0.73 0.95 3.72; H5 -1.40 1.80 3.70; C6 0.70 1.01 3.71; H7 1.30 1.91 3.65; C8 1.19 -0.32 3.70; H9 2.24 -0.62 3.66; C10 0.08 -1.21 3.72; H11 0.12 -2.29 3.68; Al(s) -1.80 1.27 -0.09; Al(s) 1.79 -1.27 -0.10; Ir(s) -0.86 -1.21 -0.17; Ir(s) 0.85 1.22 -0.17"}, "run_times": ["a search for a fragment's poses with the learned potential PET-MAD (75 atoms): 436 s on 16 vCPUs (AMD EPYC).", "relaxations with a learned potential, and not DFT (75 atoms): 16 s on one shared H100.", "rev-vdW-DF2 relaxation of a slab, 4 runs (64 to 75 atoms): 18 to 165 s each on 16 vCPUs (AMD EPYC, Intel Xeon).", "rev-vdW-DF2 single point on a slab, with a search for lower electronic states, 3 runs (64 to 75 atoms): 18 to 211 s each on 16 vCPUs (AMD EPYC).", "r²SCAN+rVV10 single point on a slab, with a search for lower electronic states, 2 runs (64 to 75 atoms): 67 to 160 s each on 16 vCPUs (AMD EPYC, Intel Xeon).", "optB88-vdW single point on a slab, with a search for lower electronic states, 2 runs (64 to 75 atoms): 24 to 54 s each on 16 vCPUs (AMD EPYC, Intel Xeon).", "RPBE single point on a slab, with a search for lower electronic states, 2 runs (64 to 75 atoms): 18 to 73 s each on 16 vCPUs (AMD EPYC, Intel Xeon).", "rev-vdW-DF2 force constants of an adsorbate by finite differences in the DFT code, 2 runs (75 atoms): 548 to 1,194 s each on 16 vCPUs (Intel Xeon)."]}